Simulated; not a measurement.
{"formula": "Mn2CoB2", "space_group": "P4/mbm", "property": "optical response and colour of a metal", "method": {"name": "r²SCAN", "program": "dft", "known_error": "In our tests on 21 metals, its reflectance near 633 nm missed the measured one by 4 percentage points in the median, but by 19 to 28 in copper, TiN and AuAl₂, and in an earlier test by 38 in VN."}, "notes": ["The spectrum is that of independent particles, without local fields or spin–orbit coupling. The free electrons' damping isn't calculated, but taken as 0.1 eV. The transitions between bands are smeared by 0.1 eV, and their lifetimes, which would smooth peaks and dips, are left out.", "A reflectance is a flat surface's at normal incidence, and the colour is that of its mirror reflection in daylight. They and ε are means over polarisations. The film is free-standing and has that mean ε, and the sunlight is AM1.5G. The sphere is far smaller than the wavelength, and a value for a range is a mean over photon energy.", "These are the figures of the magnetic order that is given, and can change much with that order. The plasma energy and colour can be far off if the moments are false.", "The lowest plasmon is taken as the first energy at which ε₁ rises through zero with an ε₂ under 2, or under 5 if that zero is sharp. The strongest peak of energy loss can lie far higher. Over 8 eV ε₁ often grazes zero, so the plasmon can be many eV wide, and another zero could have counted. Its energy hasn't been tested against measurement.", "The remaining notes are on the crystal's structure and ground state.", "r²SCAN puts the magnetic metals Cr, Fe and Co too low in energy beside many of their compounds, so one that has been made can seem unstable, most of all where that element is among its competing phases.", "r²SCAN can give a metal moments that are too large, or that the real one lacks, and can choose the wrong order."], "values": {"unscreened_plasma_energy_of_free_electrons_eV": 3.25, "polarisation_of_plasmon_and_onset": "none, as they are those of the mean ε", "lowest_plasmon_eV": 23.52, "interband_onset_eV": null, "reflectance_percent": {"450 nm": 49, "550 nm": 52, "633 nm": 53, "650 nm": 54}, "permittivity_at_633_nm": {"ε1": 1.0, "ε2": 21}, "interband_ε2": {"0.5 eV": 93, "0.75 eV": 50, "1 eV": 33, "1.25 eV": 29, "1.5 eV": 25, "2 eV": 20, "3 eV": 17, "5 eV": 7.9}, "colour_CIELAB": {"L*": 77, "a*": 0, "b*": 2, "C*": 2}, "sunlight_absorbed_by_an_opaque_piece_percent": 43, "daylight_through_a_10_nm_film_percent": 23, "width_of_hyperbolic_range_eV": 0.0, "absorption_of_a_small_sphere_in_water_um2_per_um3": {"400 to 700 nm": 13, "700 to 1350 nm": 5.0}, "mean_interband_ε2_from_800_to_2500_nm": 41}, "structure": {"cell": {"a": 5.497, "c": 3.005}, "sites": [["Mn", "4g", 0.1749, 0.6749, 0], ["Co", "2b", 0, 0, 0.5], ["B", "4h", 0.3848, 0.8848, 0.5]], "relaxed_in": "r²SCAN", "starting_structure": "a calculated one from the Alexandria database"}, "ground_state": {"method": "r²SCAN", "program": "dft", "energy_above_hull_meV_per_atom": 9, "magnetic_order": "ferromagnetic"}, "notes_on_the_results": {"notes": ["The free electrons' plasma energy is 3.25 eV (3.2 across c and 3.3 along c). The mean ε₁ first rises through zero at 1.15 eV, but with an ε₂ of 29 that is too damped to count as a plasmon. The lowest zero that is sharp, or has little loss, is the plasmon at 23.52 eV.", "The mean ε₂ of the transitions between bands is already over 1 at 0.3 eV, the lowest energy that is looked at, so no onset is given. A clear window, in which it stays under 1 just above the plasmon, is looked for only where the plasmon lies under 5 eV.", "At 633 nm, by axis, ε is 1.6 + 22i across c and −0.21 + 18i along c.", "The absorption of a small sphere of it in water has no strong, clear peak between 0.5 and 5 eV, but rises to 62 μm² per μm³ by 5 eV. The sphere's plasmon needs ε₁ near −3.5 and a small ε₂.", "From 1.09 eV to 1.97 eV, ε₁ is negative for one polarisation and positive for another, and that is the widest of several such stretches. But to count as hyperbolic it has to be larger in size than ε₂ in both, and no such range is 0.05 eV wide. Within that stretch it comes nearest at 1.58 eV, where ε is 3.9 + 24i across c and −3.8 + 24i along c."]}, "run_times": {"this_property": ["r²SCAN single point with independent-particle optics (10 atoms, 980 k-points, 490-point k-mesh for the optics, 125 bands, k·p interpolation between the k-points, spin-polarised): 1.7 min on 4 vCPUs (AMD EPYC)."]}}